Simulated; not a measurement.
{"formula": "K4InNp3Se8", "space_group": "R-3m", "property": "Bader charges", "method": {"name": "r²SCAN+rVV10, with Bader's analysis of the density", "program": "our DFT code", "known_error": "In our tests on over 100 crystals, our DFT code's and VASP's mean charges of an element differed by 0.01 e in the median, and by about 0.3 e at most, in perchlorates, where our DFT code's match a calculation with all the electrons."}, "notes": ["Sites are numbered by element in the order of the structure's list, and are given only where an element's atoms differ by 0.05 e or more.", "A Bader charge is not an oxidation state: in a salt it's usually smaller, and in an alloy it also counts how the atoms share the space.", "Our own script averages the atoms' charges, and gives any maximum of the density on a bond between two like atoms of a non-metal or metalloid to those atoms.", "Electrons between the atoms, as in an electride, count as an atom's unless the density has a maximum there.", "The values leave out spin–orbit coupling.", "The remaining notes are on the crystal's structure and ground state.", "A partly filled 5f shell has several states in r²SCAN, and a calculation can end in one that is up to 0.1 eV per atom above the lowest, with another gap and another ranking of the magnetic orders.", "The ground state's moments on neptunium are the spins alone, without the orbital moments that spin–orbit coupling brings. The real moments on neptunium, and their order, may be quite different, or they may vanish.", "r²SCAN puts the filled 5f levels of neptunium too high and the empty ones too low, which can close a gap, and then makes its magnetic order unreliable.", "r²SCAN+rVV10 can give a metal moments that are too large, or that the real one lacks, and can choose the wrong order."], "caution": "The crystal's structure or ground state is in some doubt; see the notes after the results.", "values": {"mean_charges_e": {"K": 0.8, "In": 1.22, "Np": 1.81, "Se": -1.23}, "charges_of_unlike_sites_e": {"Se1": -1.28, "Se2": -1.21}, "mean_basin_volumes_Å3": {"K": 21.5, "In": 18.3, "Np": 22.2, "Se": 37.9}}, "structure": {"cell": {"a": 8.525, "c": 22.619}, "sites": [["K", "3a", 0, 0, 0], ["K", "9e", 0.5, 0, 0], ["In", "3b", 0, 0, 0.5], ["Np", "9d", 0.5, 0, 0.5], ["Se", "6c", 0, 0, 0.2379], ["Se", "18h", 0.1719, 0.8281, 0.0974]], "relaxed_in": "r²SCAN+rVV10", "starting_structure": "a calculated one from the Alexandria database"}, "ground_state": {"method": "r²SCAN+rVV10", "program": "our DFT code", "energy_above_hull_meV_per_atom": 35, "magnetic_order": "ferromagnetic", "kind_of_order_is_decided_in_this_method": false}, "notes_on_the_results": {"notes": ["The remaining notes are on the crystal's structure and ground state.", "The magnetic order is undecided, since the lowest states are too close to rank with confidence.", "The ground state's bands, in r²SCAN+rVV10, touch or overlap only slightly, and that functional can close a real gap.", "Spin–orbit coupling takes the ground state's density of states at the Fermi level from 0.11 to 0.24 per eV per atom."]}, "run_times": {"this_property": ["Our DFT code, r²SCAN+rVV10 single point with Bader charges, with its SCF unconverged (16 atoms, 8×8×8 k-mesh, spin-polarised): 5.5 min on 16 vCPUs (AMD EPYC).", "Our DFT code, r²SCAN+rVV10 single point with Bader charges (16 atoms, 8×8×8 k-mesh, spin-polarised): 11 min on 32 vCPUs (Intel Xeon).", "Together these used 7.4 vCPU-hours."]}}